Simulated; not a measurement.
{"formula": "La9Sb5O5", "space_group": "P4/n", "property": "plasma frequency and Fermi velocity", "method": {"name": "r²SCAN+rVV10", "program": "The DFT code and BoltzTraP2 26.3.1", "known_error": "In our tests on 28 metals, its plasma frequencies missed the measured ones by 13% in the median and were mostly too high, most of all in the magnets Fe and FeSn, at 1.7 and 2.6 times the measured."}, "notes": ["BoltzTraP2 interpolated the bands from 4553 irreducible k-points. The sums over the Fermi surface are at 300 K, without spin–orbit coupling. The plasma frequency is Drude's, unscreened. All electrons are taken to have one mean free path λ, which isn't calculated. Correlations that make electrons heavier are left out."], "values": {"plasma_frequency_eV": 2.01, "rms_fermi_velocity_1e5_m_per_s": 3.55, "resistivity_times_mean_free_path_1e-16_ohm_m2": 46.6, "lowest_plasma_frequency_eV": 1.2, "highest_plasma_frequency_eV": 2.31, "resistivity_times_mean_free_path_along_best_axis_1e-16_ohm_m2": 36.7, "resistivity_times_mean_free_path_along_worst_axis_1e-16_ohm_m2": 101}, "structure": {"origin_choice": 2, "cell": {"a": 10.423, "c": 9.357}, "sites": [["La", "2c", 0.25, 0.25, 0.169], ["La", "8g", 0.0225, 0.1695, 0.5019], ["La", "8g", 0.0467, 0.6466, 0.1561], ["Sb", "2c", 0.25, 0.25, 0.8085], ["Sb", "8g", 0.0526, 0.6524, 0.7977], ["O", "2c", 0.25, 0.25, 0.4268], ["O", "8g", 0.026, 0.6287, 0.4094]], "relaxed_in": "r²SCAN+rVV10", "starting_structure": "a measured one from the Crystallography Open Database"}, "ground_state": {"method": "r²SCAN+rVV10", "program": "dft", "energy_above_hull_meV_per_atom": 0, "magnetic_order": "none"}, "notes_on_the_results": {"notes": ["The plasma frequency is 2.31 eV in the ab plane and 1.20 along c, with a root mean square of 2.01. On their own k-mesh, these sums have 0.33 states per eV and atom at the Fermi level.", "The resistivity times λ is 36.7 × 10⁻¹⁶ Ω m² in the ab plane and 101 along c, with a harmonic mean of 46.6."]}, "run_times": {"this_property": ["r²SCAN+rVV10 single point with band energies, 19 runs (38 atoms, 54 k-points): from 50 s (bands at 20 k-points) to 9.4 min (bands at 820 k-points) on 16 vCPUs (AMD EPYC), summing to 2.0 h.", "BoltzTraP2, band interpolation and Boltzmann transport, 6 runs (38 atoms, 8 bands): from 2 s (91 irreducible k-points) to 14 s (1,640 irreducible k-points) on 4 vCPUs (AMD EPYC), summing to 27 s.", "BoltzTraP2, band interpolation and Boltzmann transport (38 atoms, 8 bands, 4,553 irreducible k-points): 98 s on 32 vCPUs (AMD EPYC).", "Together these used 32 vCPU-hours."]}}